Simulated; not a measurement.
{"formula": "FeAl", "space_group": "P4/mmm", "property": "the elastic constants, and the bulk, shear and Young's moduli", "method": {"name": "small strains, starting from the crystal as relaxed in BEEF-vdW", "program": "VASP 6.6.1", "run_in": "BEEF-vdW", "as_run": ["VASP strained the relaxed crystal, in BEEF-vdW."], "by_quantity": ["elastic constant C₁₁, elastic constant C₁₂, elastic constant C₁₃, elastic constant C₃₃, elastic constant C₄₄, elastic constant C₆₆: BEEF-vdW; in the listed cell's axes, as a mean over any domains of the calculated P4/mmm structure"], "in_general": "The cell is strained slightly along each independent direction, its atoms are relaxed, and the elastic constants are read from the stresses, in the ground state's own method and magnetic order. The moduli are Hill's means for a dense polycrystal at 0 K. They say how a perfect crystal gives at first, and nothing of when it yields or breaks. Our DFT code, VASP or ABINIT gives the forces and stresses, and our own scripts fit the constants to them. Outside our DFT code they also relax the atoms, and they correct VASP's stress for its cutoff."}, "notes": ["VASP strained the relaxed crystal, in BEEF-vdW."], "structure": {"cell": {"a": 2.963, "c": 2.773}, "sites": [["Fe", "1a", 0, 0, 0], ["Al", "1d", 0.5, 0.5, 0.5]], "relaxed_in": "BEEF-vdW", "starting_structure": "a measured one from the Crystallography Open Database"}, "values": {"bulk_modulus_in_GPa": 133, "shear_modulus_in_GPa": 98, "Young's_modulus_in_GPa": 235}, "notes_on_the_results": {"notes": ["Elastic constants in GPa (atoms relaxed under strains of about 2%, x along a and y in the plane of a and b): C₁₁ = 200, C₁₂ = 102, C₁₃ = 82.6, C₃₃ = 265, C₄₄ = 127, C₆₆ = 140.", "A polycrystal, by Hill's mean: bulk modulus 133 GPa, shear modulus 97.6 GPa, Young's modulus 235 GPa, Poisson's ratio 0.20."]}, "run_times": {"this_calculation": ["The learned potential PET-OMat, finite-difference Hessian to precondition DFT's relaxation, 5 runs (4 atoms): 1 s each on 4 vCPUs (AMD EPYC), summing to 5 s.", "VASP, BEEF-vdW relaxation in a fixed cell for the elastic constants, 5 runs (4 atoms, 8,424 k-points, spin-polarised, 1 step): 5.0 to 35 min each on 16 vCPUs, summing to 79 min.", "Together these used 21 vCPU-hours."]}}